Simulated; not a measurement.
{"material": "amorphous SiO₂/largely crystalline HfO₂ with an oxide layer of 75% Gd and 25% Li", "family": "dipole layers between amorphous silica and largely crystalline hafnia", "design": {"dopant": "Gd", "codopant": "Li", "share": 25}, "added_cations_1e14_per_cm2": {"Gd": 5.44, "Li": 1.81}, "method": "Learned potentials made this structure. NEP89 quenched the two films, and PET-MAD relaxed them, and then, with every mass set to 25 u, melted the middle of the stack at 5000 K, held it at 3200 K for 4.5 ps, cooled it to 1400 K in 9 ps and then to 100 K, and relaxed it. r²SCAN in VASP at 420 eV (PAW, Γ point, dipole correction) then relaxed it for up to 12 steps, towards 0.12 eV/Å. Atoms tagged 0 stayed where the potentials put them, and those tagged 2 moved as one body. A threshold shift is the vacuum step of a blank, which is the same stack with a layer of HfO₂, less this stack's. The learned potential is poor for open 4f shells, so it melted Y in place of Gd, and only the DFT relaxation tells the two apart. There Gd is trivalent, with its 4f electrons held in the core, so their levels are left out of the gap. Our DFT code has no PAW file of Eu, Gd or Yb with 4f in the core, so VASP calculated these cells. The undoped ones are our DFT code's.", "check_against_measurements": "This method missed its check: for six elements, differences between mean shifts were 0.32 V off, where 0.25 was allowed and predicting no change gives 0.44. That supports a large change's direction, and not its size. The other quantities are unchecked. Measured with Gd alone, in other stacks: about −0.35 V from a cap of unknown dose, though +0.11 V without the gate's silicon overlayer (Caraveo-Frescas et al., Applied Physics Letters, 2012). No measured shift was compared for Li.", "limits": "There is no silicon channel, gate metal or fixed charge, and the layer was put at the interface by hand. The potentials have no explicit long-range electrostatics. PET-MAD's energies favour large dipoles more than r²SCAN's do, so it probably exaggerates differences between layers. The slab's free faces can set its gap. The melt's height is fixed by an assumed volume for each oxide, which the added thickness mostly repeats.", "note": "This is one small glass. Its step scatters from glass to glass by 0.6 to 1.2 V, depending on the layer, so only the mean of many is a prediction. A state's shares are of its weight inside VASP's PAW spheres, and another division would give other shares.", "zero_of_the_shifts": "The blank only adds HfO₂ to HfO₂, which should shift nothing, yet its vacuum step lies 0.26 ± 0.05 V from that of the stack with no layer, for an unknown cause. So the zero of these shifts is unsure by about that much, and those from the blank were mostly more negative than the measured ones.", "threshold_shift_of_all_cells_V": {"mean": -0.629, "standard_error": 0.085, "cells": 126, "mean_from_the_stack_with_no_layer": -0.366}, "r2SCAN": {"vacuum_step_hafnia_less_silica_eV": -2.504, "slab_gap_eV": 3.553, "highest_filled_state_shares": {"O": 0.97, "Si": 0.0, "Hf": 0.0, "Gd": 0.03, "Li": 0.0}, "lowest_empty_state_shares": {"O": 0.15, "Si": 0.0, "Hf": 0.85, "Gd": 0.0, "Li": 0.0}, "threshold_shift_V": 1.228, "largest_force_left_eV_per_angstrom": 0.113, "dopants": {"Gd": {"effective_coordination_number": 5.52, "oxygen_bond_angstrom": 2.291, "share_of_its_oxygens_on_Si": 0.62, "share_of_its_oxygens_on_Hf": 0.48}, "Li": {"effective_coordination_number": 2.78, "oxygen_bond_angstrom": 1.975, "share_of_its_oxygens_on_Si": 0.86, "share_of_its_oxygens_on_Hf": 0.29}}, "Si_O_Si_bridges": 37, "oxygens_on_one_Si": 22, "O_O_bonds": 0}, "structure_from_the_learned_potentials": {"cell_angstrom": [10.5, 10.5, 29.0], "elements": "O O O O O O Si O Si Si Si O O O O O Si Si Si O O O O O O Si Si Si O O O Si O O O O Si O O O O Si O O O O Si Si O O Si Si O O Si O O O O O Si Si Si Si O O O Si O O O Si O O Hf O O Hf Hf Hf O O O Hf O O O O Hf O O O Hf O O Hf O O O O Hf O Hf O O Hf O O O O O O Hf Hf Hf O Hf Hf O O O Hf Hf O Hf O O O Hf O Hf O O O O O O O O Hf Hf O O Hf Gd O O O O Gd O O Gd O Gd O Li O Gd O Gd Li", "tags": "010001100100101110101101100111011110100001101111011100001100000110101010222211121121122122122121222111221222211122111111122211121211212121222211111111111111111111", "positions_angstrom": [[2.609, 7.785, 8.302], [7.327, 4.98, 11.167], [5.663, 5.964, 8.518], [4.306, 8.141, 6.353], [8.296, 1.01, 6.19], [7.388, 7.797, 12.024], [8.816, 4.279, 11.422], [8.242, 5.737, 7.513], [5.286, 4.387, 8.452], [9.338, 3.523, 15.812], [10.488, 8.053, 6.467], [6.395, 3.799, 7.443], [2.11, 2.281, 14.382], [2.153, 3.563, 5.733], [5.232, 3.703, 9.903], [1.278, 9.874, 9.338], [2.205, 4.225, 11.444], [8.825, 5.439, 6.027], [1.287, 8.25, 9.152], [3.838, 4.085, 7.79], [4.766, 1.141, 10.184], [3.189, 5.31, 12.101], [0.274, 1.742, 6.023], [5.519, 2.602, 12.338], [7.058, 9.6, 20.039], [6.728, 1.001, 6.52], [0.624, 3.317, 6.267], [3.747, 6.325, 14.954], [7.918, 7.01, 9.694], [10.191, 0.615, 11.163], [6.477, 1.127, 8.148], [5.749, 0.215, 9.291], [9.37, 5.832, 11.88], [6.763, 9.962, 10.335], [3.186, 2.869, 11.447], [6.797, 8.0, 7.537], [0.55, 3.517, 9.38], [1.538, 8.068, 5.949], [9.853, 0.628, 8.218], [2.889, 5.972, 6.278], [6.051, 10.086, 6.096], [7.252, 9.627, 14.477], [1.086, 2.022, 9.633], [4.785, 4.361, 5.373], [6.773, 10.139, 12.971], [1.644, 4.559, 9.985], [1.976, 1.278, 15.652], [0.255, 0.6, 9.641], [9.567, 6.902, 5.729], [9.595, 3.799, 10.074], [6.415, 9.108, 11.696], [7.966, 6.519, 11.23], [9.976, 4.324, 5.698], [4.895, 9.647, 8.418], [7.15, 6.618, 8.33], [6.222, 2.207, 5.536], [0.995, 3.852, 12.45], [1.439, 7.632, 10.617], [7.487, 4.775, 5.264], [0.604, 3.731, 7.822], [3.409, 4.463, 6.256], [5.507, 8.925, 7.099], [6.265, 3.812, 5.822], [4.736, 2.566, 10.932], [6.31, 8.494, 15.086], [0.049, 7.833, 8.119], [8.754, 3.094, 12.505], [2.859, 7.511, 6.718], [10.354, 4.728, 15.481], [9.984, 9.557, 6.118], [7.137, 0.478, 15.394], [9.77, 0.587, 6.611], [8.833, 3.553, 21.722], [1.84, 8.804, 21.729], [7.084, 10.217, 22.207], [3.584, 1.158, 23.736], [3.275, 2.364, 19.221], [5.228, 8.694, 19.663], [1.81, 3.773, 19.605], [5.335, 2.304, 23.31], [5.229, 9.631, 17.865], [3.255, 7.573, 19.401], [3.589, 8.849, 23.687], [10.272, 9.277, 15.649], [9.273, 3.756, 17.5], [1.836, 6.082, 21.919], [7.086, 6.408, 23.731], [0.039, 4.811, 20.05], [7.085, 4.967, 22.206], [1.836, 3.554, 21.725], [0.228, 7.535, 16.216], [5.338, 3.551, 21.723], [3.585, 10.216, 22.21], [3.682, 4.8, 20.053], [8.835, 8.802, 21.725], [1.732, 8.871, 19.626], [0.087, 6.408, 23.733], [5.334, 0.83, 21.921], [7.086, 1.159, 23.732], [9.55, 10.404, 17.092], [8.84, 8.327, 19.531], [5.138, 5.54, 14.441], [8.834, 2.305, 23.307], [3.587, 3.599, 23.681], [1.886, 10.248, 18.186], [1.838, 7.553, 23.311], [1.836, 0.831, 21.921], [0.085, 1.159, 23.734], [3.587, 6.406, 23.732], [3.674, 10.058, 20.066], [3.441, 0.956, 16.274], [0.287, 7.732, 18.983], [0.085, 10.218, 22.21], [3.586, 4.967, 22.205], [6.372, 7.664, 16.88], [5.61, 6.988, 18.736], [5.248, 3.362, 19.514], [6.052, 4.562, 15.963], [1.913, 5.076, 18.016], [4.288, 6.84, 16.465], [7.074, 4.102, 19.933], [5.336, 7.554, 23.307], [1.836, 2.304, 23.309], [0.085, 8.85, 23.685], [3.747, 6.008, 18.275], [0.006, 10.05, 20.056], [7.766, 3.713, 15.356], [8.835, 0.828, 21.919], [3.829, 0.687, 18.172], [5.334, 8.802, 21.722], [0.15, 0.916, 18.393], [7.853, 8.692, 17.732], [5.336, 6.079, 21.917], [8.544, 6.525, 19.154], [7.083, 8.85, 23.682], [1.203, 10.494, 14.98], [7.086, 3.601, 23.683], [3.14, 7.464, 14.046], [0.082, 3.601, 23.68], [0.085, 4.969, 22.207], [8.836, 7.554, 23.31], [8.836, 6.081, 21.919], [0.383, 2.399, 19.679], [8.962, 3.455, 19.529], [3.146, 7.5, 11.905], [7.307, 6.041, 16.503], [9.619, 2.165, 14.944], [1.15, 2.001, 16.898], [5.391, 2.898, 15.044], [7.091, 2.137, 13.862], [8.809, 9.19, 14.36], [2.826, 5.015, 15.177], [10.156, 6.017, 17.594], [4.912, 8.617, 11.632], [7.295, 0.374, 17.68], [5.658, 1.689, 18.527], [0.174, 5.255, 13.657], [5.045, 4.412, 17.773], [0.182, 1.88, 12.981], [8.642, 1.571, 18.922], [3.821, 3.565, 13.747], [1.577, 4.081, 16.088]]}, "structure_after_r2SCAN": {"cell_angstrom": [10.5, 10.5, 29.0], "elements": "O O O O O O Si O Si Si Si O O O O O Si Si Si O O O O O O Si Si Si O O O Si O O O O Si O O O O Si O O O O Si Si O O Si Si O O Si O O O O O Si Si Si Si O O O Si O O O Si O O Hf O O Hf Hf Hf O O O Hf O O O O Hf O O O Hf O O Hf O O O O Hf O Hf O O Hf O O O O O O Hf Hf Hf O Hf Hf O O O Hf Hf O Hf O O O Hf O Hf O O O O O O O O Hf Hf O O Hf Gd O O O O Gd O O Gd O Gd O Li O Gd O Gd Li", "tags": "010001100100101110101101100111011110100001101111011100001100000110101010222211121121122122122121222111221222211122111111122211121211212121222211111111111111111111", "positions_angstrom": [[2.609, 7.785, 8.302], [7.288, 4.988, 11.182], [5.663, 5.964, 8.518], [4.306, 8.141, 6.353], [8.296, 1.01, 6.19], [7.367, 7.795, 12.006], [8.776, 4.276, 11.402], [8.242, 5.737, 7.513], [5.286, 4.387, 8.452], [9.295, 3.298, 15.691], [10.488, 8.053, 6.467], [6.395, 3.799, 7.443], [2.073, 2.164, 14.374], [2.153, 3.563, 5.733], [5.245, 3.691, 9.89], [1.304, 9.892, 9.296], [2.208, 4.213, 11.391], [8.825, 5.439, 6.027], [1.28, 8.263, 9.138], [3.838, 4.085, 7.79], [4.741, 1.11, 10.146], [3.234, 5.275, 12.015], [0.274, 1.742, 6.023], [5.496, 2.55, 12.274], [7.024, 9.321, 19.924], [6.728, 1.001, 6.52], [0.624, 3.317, 6.267], [3.714, 6.214, 14.876], [7.915, 6.999, 9.696], [10.129, 0.484, 11.127], [6.477, 1.127, 8.148], [5.755, 0.208, 9.274], [9.349, 5.817, 11.889], [6.796, 9.974, 10.301], [3.159, 2.834, 11.358], [6.797, 8.0, 7.537], [0.5, 3.534, 9.375], [1.538, 8.068, 5.949], [9.853, 0.628, 8.218], [2.889, 5.972, 6.278], [6.051, 10.086, 6.096], [7.214, 9.505, 14.393], [0.987, 2.036, 9.721], [4.785, 4.361, 5.373], [6.7, 10.099, 12.929], [1.598, 4.578, 9.965], [1.964, 1.079, 15.573], [0.229, 0.567, 9.626], [9.567, 6.902, 5.729], [9.538, 3.844, 10.032], [6.407, 9.094, 11.626], [7.959, 6.517, 11.231], [9.976, 4.324, 5.698], [4.895, 9.647, 8.418], [7.15, 6.618, 8.33], [6.222, 2.207, 5.536], [1.041, 3.833, 12.444], [1.368, 7.649, 10.61], [7.487, 4.775, 5.264], [0.604, 3.731, 7.822], [3.409, 4.463, 6.256], [5.507, 8.925, 7.099], [6.265, 3.812, 5.822], [4.714, 2.538, 10.872], [6.315, 8.326, 14.98], [0.049, 7.833, 8.119], [8.751, 3.056, 12.442], [2.859, 7.511, 6.718], [10.337, 4.479, 15.367], [9.984, 9.557, 6.118], [7.09, 0.324, 15.347], [9.77, 0.587, 6.611], [8.807, 3.209, 21.57], [1.814, 8.46, 21.577], [7.058, 9.874, 22.056], [3.558, 0.814, 23.585], [3.258, 2.111, 19.086], [5.192, 8.415, 19.533], [1.787, 3.504, 19.45], [5.309, 1.961, 23.158], [5.195, 9.365, 17.754], [3.226, 7.306, 19.264], [3.563, 8.505, 23.536], [10.254, 9.1, 15.46], [9.211, 3.502, 17.373], [1.811, 5.738, 21.768], [7.06, 6.064, 23.58], [0.026, 4.528, 19.929], [7.059, 4.623, 22.054], [1.81, 3.21, 21.573], [0.131, 7.321, 15.945], [5.312, 3.207, 21.572], [3.559, 9.873, 22.059], [3.653, 4.528, 19.918], [8.809, 8.458, 21.574], [1.71, 8.594, 19.479], [0.061, 6.064, 23.582], [5.308, 0.486, 21.77], [7.06, 0.815, 23.58], [9.57, 10.1, 16.998], [8.827, 8.066, 19.389], [5.106, 5.405, 14.387], [8.808, 1.961, 23.156], [3.561, 3.256, 23.53], [1.88, 10.004, 18.086], [1.812, 7.209, 23.16], [1.81, 0.488, 21.769], [0.059, 0.816, 23.583], [3.561, 6.062, 23.581], [3.641, 9.77, 19.943], [3.425, 0.74, 16.193], [0.263, 7.514, 18.767], [0.06, 9.875, 22.058], [3.56, 4.623, 22.054], [6.314, 7.476, 16.76], [5.583, 6.734, 18.614], [5.223, 3.112, 19.375], [6.046, 4.394, 15.858], [1.907, 4.815, 17.884], [4.248, 6.685, 16.4], [7.052, 3.826, 19.818], [5.31, 7.21, 23.156], [1.81, 1.961, 23.158], [0.059, 8.506, 23.534], [3.724, 5.747, 18.149], [-0.006, 9.76, 19.938], [7.745, 3.576, 15.228], [8.809, 0.485, 21.768], [3.812, 0.43, 18.072], [5.308, 8.458, 21.571], [0.139, 0.647, 18.287], [7.814, 8.43, 17.627], [5.31, 5.735, 21.766], [8.539, 6.268, 19.048], [7.057, 8.507, 23.53], [1.215, 10.307, 14.871], [7.06, 3.258, 23.532], [3.139, 7.393, 14.0], [0.057, 3.257, 23.529], [0.059, 4.625, 22.055], [8.81, 7.21, 23.159], [8.81, 5.737, 21.768], [0.368, 2.14, 19.548], [8.951, 3.202, 19.395], [3.141, 7.476, 11.831], [7.286, 5.871, 16.408], [9.547, 1.937, 14.83], [1.11, 1.754, 16.827], [5.358, 2.75, 14.975], [7.07, 1.98, 13.746], [8.776, 9.122, 14.207], [2.756, 4.933, 15.085], [10.097, 5.805, 17.387], [4.907, 8.615, 11.516], [7.282, 0.134, 17.591], [5.624, 1.436, 18.434], [0.218, 5.227, 13.641], [5.044, 4.187, 17.657], [0.176, 1.808, 12.859], [8.654, 1.323, 18.821], [3.771, 3.451, 13.672], [1.568, 3.834, 15.929]]}, "run_times": ["melt and quench of 2 cells with the learned potential PET-MAD, 64 runs (162 atoms): 2,185 to 7,418 s each on 4 vCPUs (AMD EPYC, Intel Xeon).", "r²SCAN relaxation in VASP, 126 runs (162 atoms): 1,263 to 5,955 s each on 16 vCPUs (AMD EPYC, Intel Xeon).", "HSE06 single point in VASP, 4 runs (162 atoms): 1,555 to 2,656 s each on 16 vCPUs (AMD EPYC)."]}